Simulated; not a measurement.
{"material": "amorphous B₀.₆Ta₀.₄O₁.₉ on monolayer MoSe₂", "family": "amorphous insulators on monolayer channels", "design": {"channel": "MoSe2", "host": "B", "guest": "Ta", "share": 0.4, "nitrogen": 0}, "what": "one cell of amorphous B₀.₆Ta₀.₄O₁.₉", "formula": "Ta16B24O76", "method": "Quenched from the melt with the learned potential PET-MAD, which also gave the vibrations, and relaxed with its cell in r²SCAN (our DFT code). The gap with vibrations is from one snapshot, so its difference from the gap at rest is noisy. A gap is at Γ. It passes over one filled level for every 20 anions, and up to as many empty ones that are spread over fewer than ten atoms. The optical permittivity is from r²SCAN in VASP.", "check_against_measurements": {"summary": "This method failed its check, against 20 barriers for holes by photoemission on MoS₂ and WS₂ of one or more layers. A change of insulator was 1.31 eV off (root mean square), where 0.5 was allowed and predicting no change gives 1.28. The values were 1.0 eV off, and the worst, one each of TiO₂ and ZnO, 2.5 eV. Three changes of channel on silica were 0.95 eV off, against 0.57. Six conduction edges by internal photoemission were from 0.4 eV too low to 1.4 eV too high. These figures are from before hydrogen was tethered to the anions in the melt. The channel's gap, which the barrier for electrons subtracts, is unchecked, as are the density, the permittivity and the bonds.", "properties": {}}, "caveats": ["By our own rule, a cell is partly crystallised if its cations' strongest Bragg peak is over half a perfect crystal's. Glassy ones have 0.15 to 0.4 of it, and some lie between.", "The hybrid's gaps of these glasses can miss those of real films by about 2 eV either way. Silica's is 9.9 eV against a measured 8.9 (Afanas'ev and Stesmans, 2000)."], "quench_ps": 14.1, "partly_crystallised": false, "density_g_cm3": 4.094, "optical_permittivity_zz": 2.854, "gap_ev": {"r2scan": 4.243, "hse06": 5.372, "dielectric_dependent_pbe0": 7.115, "dielectric_dependent_pbe0_with_vibrations": 6.559}, "cations": {"B": {"anions_around": 3.042, "median_bond_angstrom": 1.365}, "Ta": {"anions_around": 5.375, "median_bond_angstrom": 1.926}}, "largest_force_left_ev_angstrom": 0.064, "structure_from_learned_potential": {"lattice_angstrom": [[11.985, 0.0, 0.0], [0.0, 11.985, 0.0], [0.0, 0.0, 11.985]], "sites_fractional": [["B", 0.6696, 0.3689, 0.1673], ["O", 0.8797, 0.9522, 0.8223], ["O", 0.0649, 0.927, 0.93], ["O", 0.5392, 0.4011, 0.8911], ["O", 0.092, 0.2602, 0.6638], ["O", 0.8341, 0.3516, 0.8663], ["B", 0.6631, 0.753, 0.1204], ["B", 0.5734, 0.337, 0.9861], ["O", 0.3859, 0.9165, 0.4364], ["Ta", 0.2204, 0.8618, 0.458], ["O", 0.314, 0.694, 0.8078], ["O", 0.9723, 0.7782, 0.0667], ["Ta", 0.4186, 0.46, 0.599], ["Ta", 0.263, 0.6435, 0.2402], ["O", 0.1319, 0.3487, 0.3896], ["O", 0.7307, 0.4935, 0.4379], ["O", 0.5332, 0.0314, 0.1405], ["Ta", 0.1245, 0.4028, 0.7094], ["O", 0.244, 0.9831, 0.5654], ["O", 0.1933, 0.1601, 0.8308], ["B", 0.5583, 0.9268, 0.1818], ["B", 0.9408, 0.3862, 0.8795], ["O", 0.478, 0.2821, 0.0527], ["O", 0.9424, 0.7519, 0.8596], ["B", 0.765, 0.4861, 0.3296], ["B", 0.6596, 0.0313, 0.6773], ["O", 0.2718, 0.7548, 0.3543], ["O", 0.1142, 0.94, 0.3741], ["O", 0.7125, 0.7976, 0.8395], ["O", 0.9945, 0.4396, 0.795], ["O", 0.6369, 0.2386, 0.9441], ["O", 0.4249, 0.6455, 0.2481], ["O", 0.9036, 0.7568, 0.2444], ["O", 0.0851, 0.5407, 0.62], ["Ta", 0.1893, 0.1167, 0.6773], ["Ta", 0.4168, 0.9874, 0.6057], ["O", 0.9668, 0.594, 0.1415], ["O", 0.6408, 0.4015, 0.0647], ["O", 0.8744, 0.845, 0.413], ["B", 0.837, 0.9393, 0.3613], ["B", 0.948, 0.7045, 0.1541], ["O", 0.6052, 0.7209, 0.685], ["Ta", 0.3563, 0.2194, 0.4359], ["O", 0.1953, 0.525, 0.3222], ["O", 0.2389, 0.7947, 0.9638], ["O", 0.611, 0.6761, 0.1851], ["Ta", 0.7454, 0.2236, 0.8367], ["B", 0.6684, 0.3847, 0.6468], ["O", 0.4218, 0.6106, 0.5694], ["O", 0.288, 0.5682, 0.0995], ["B", 0.3787, 0.5508, 0.0343], ["B", 0.5052, 0.6351, 0.1685], ["Ta", 0.8288, 0.8147, 0.9409], ["Ta", 0.1184, 0.8521, 0.0546], ["O", 0.7447, 0.4681, 0.6312], ["B", 0.4578, 0.4732, 0.8656], ["O", 0.4508, 0.1181, 0.5055], ["O", 0.966, 0.4028, 0.1886], ["Ta", 0.4433, 0.6966, 0.7149], ["B", 0.1696, 0.4154, 0.3032], ["B", 0.6182, 0.7533, 0.794], ["O", 0.4827, 0.5867, 0.0681], ["B", 0.9293, 0.7615, 0.3543], ["O", 0.1623, 0.8091, 0.7806], ["O", 0.9042, 0.9951, 0.2851], ["O", 0.3707, 0.4996, 0.9341], ["O", 0.3437, 0.0741, 0.7136], ["O", 0.5142, 0.8939, 0.282], ["O", 0.8645, 0.5307, 0.2989], ["O", 0.3988, 0.8321, 0.6455], ["O", 0.2521, 0.2016, 0.5517], ["O", 0.5607, 0.3934, 0.6099], ["O", 0.9953, 0.3604, 0.9763], ["O", 0.5215, 0.7405, 0.8538], ["O", 0.2277, 0.1812, 0.3378], ["O", 0.8644, 0.1356, 0.9057], ["Ta", 0.5226, 0.187, 0.1642], ["O", 0.6246, 0.8621, 0.1181], ["O", 0.3927, 0.3691, 0.4643], ["Ta", 0.0475, 0.0509, 0.2748], ["Ta", 0.0109, 0.6648, 0.5621], ["O", 0.7089, 0.0847, 0.7618], ["O", 0.6977, 0.4372, 0.2524], ["O", 0.1539, 0.7569, 0.5458], ["O", 0.4558, 0.5222, 0.7577], ["O", 0.8306, 0.9635, 0.0052], ["O", 0.6578, 0.2538, 0.197], ["O", 0.7156, 0.014, 0.5766], ["O", 0.1948, 0.3566, 0.844], ["O", 0.755, 0.73, 0.0569], ["O", 0.4379, 0.2054, 0.2892], ["O", 0.552, 0.9963, 0.6869], ["O", 0.1615, 0.7379, 0.1667], ["O", 0.6977, 0.2903, 0.7], ["B", 0.8609, 0.0239, 0.9124], ["B", 0.9311, 0.5071, 0.2089], ["O", 0.0046, 0.6942, 0.4031], ["O", 0.7351, 0.9821, 0.3835], ["O", 0.0709, 0.0117, 0.6959], ["O", 0.8685, 0.5941, 0.5487], ["B", 0.7816, 0.521, 0.5379], ["O", 0.1822, 0.3709, 0.199], ["B", 0.193, 0.2541, 0.895], ["B", 0.2399, 0.7664, 0.8522], ["Ta", 0.0211, 0.8782, 0.7726], ["B", 0.4897, 0.9103, 0.3901], ["O", 0.2774, 0.425, 0.6527], ["O", 0.0424, 0.1662, 0.3894], ["O", 0.1838, 0.2477, 0.008], ["O", 0.1269, 0.9726, 0.1555], ["B", 0.6745, 0.9731, 0.4802], ["O", 0.9673, 0.7862, 0.6505], ["O", 0.5682, 0.9288, 0.4741], ["Ta", 0.07, 0.3071, 0.104], ["B", 0.1327, 0.2339, 0.3773], ["O", 0.0264, 0.1712, 0.1667]]}, "structure_after_r2scan": {"lattice_angstrom": [[12.564, -0.127, 0.075], [-0.127, 11.52, 0.123], [0.075, 0.123, 12.25]], "sites_fractional": [["B", 0.673, 0.4084, 0.1736], ["O", 0.8875, 0.9462, 0.8066], ["O", 0.0572, 0.9249, 0.9205], ["O", 0.5474, 0.4067, 0.9036], ["O", 0.0968, 0.2543, 0.6672], ["O", 0.8389, 0.364, 0.8403], ["B", 0.6618, 0.7734, 0.1231], ["B", 0.5907, 0.3459, 0.9958], ["O", 0.3884, 0.9013, 0.4484], ["Ta", 0.2183, 0.8717, 0.4415], ["O", 0.3181, 0.6993, 0.8286], ["O", 0.9634, 0.7806, 0.0606], ["Ta", 0.4188, 0.4673, 0.6166], ["Ta", 0.2553, 0.65, 0.2182], ["O", 0.2054, 0.3192, 0.3598], ["O", 0.7389, 0.5099, 0.431], ["O", 0.5564, 0.0525, 0.2066], ["Ta", 0.1329, 0.3991, 0.7136], ["O", 0.2479, 0.9842, 0.5579], ["O", 0.1859, 0.1384, 0.8275], ["B", 0.5774, 0.9366, 0.2233], ["B", 0.9419, 0.3893, 0.8645], ["O", 0.5048, 0.2784, 0.0637], ["O", 0.9349, 0.7396, 0.8591], ["B", 0.7777, 0.5036, 0.3272], ["B", 0.6463, 0.0371, 0.6886], ["O", 0.257, 0.7693, 0.3284], ["O", 0.1021, 0.9408, 0.3686], ["O", 0.7139, 0.7926, 0.8447], ["O", 0.0065, 0.4461, 0.7895], ["O", 0.6616, 0.2553, 0.9546], ["O", 0.4075, 0.678, 0.2121], ["O", 0.9194, 0.7601, 0.2434], ["O", 0.0988, 0.5291, 0.6052], ["Ta", 0.1908, 0.1089, 0.6734], ["Ta", 0.4136, 0.9919, 0.6062], ["O", 0.9473, 0.5894, 0.1345], ["O", 0.6479, 0.4239, 0.0686], ["O", 0.8725, 0.8164, 0.4175], ["B", 0.8307, 0.9192, 0.3833], ["B", 0.9442, 0.7051, 0.1498], ["O", 0.5991, 0.7268, 0.6992], ["Ta", 0.3546, 0.2336, 0.443], ["O", 0.2076, 0.5125, 0.2939], ["O", 0.2324, 0.809, 0.9657], ["O", 0.589, 0.6913, 0.154], ["Ta", 0.7448, 0.2318, 0.8332], ["B", 0.6629, 0.3936, 0.6463], ["O", 0.4188, 0.624, 0.593], ["O", 0.28, 0.5644, 0.0851], ["B", 0.3682, 0.541, 0.0257], ["B", 0.4868, 0.6547, 0.139], ["Ta", 0.8286, 0.8131, 0.9376], ["Ta", 0.1074, 0.8533, 0.045], ["O", 0.7489, 0.4626, 0.6185], ["B", 0.46, 0.4642, 0.8777], ["O", 0.4468, 0.1289, 0.5023], ["O", 0.9497, 0.3893, 0.1748], ["Ta", 0.4448, 0.703, 0.7391], ["B", 0.1878, 0.3979, 0.2742], ["B", 0.6178, 0.7588, 0.8045], ["O", 0.4661, 0.5897, 0.0501], ["B", 0.9372, 0.7497, 0.3525], ["O", 0.1536, 0.783, 0.7915], ["O", 0.8889, 0.9934, 0.3143], ["O", 0.3681, 0.4689, 0.9396], ["O", 0.3377, 0.0772, 0.7091], ["O", 0.5253, 0.8788, 0.3074], ["O", 0.8842, 0.5132, 0.3078], ["O", 0.4005, 0.8407, 0.6689], ["O", 0.2521, 0.2095, 0.5544], ["O", 0.5621, 0.417, 0.6153], ["O", 0.9803, 0.3529, 0.9638], ["O", 0.5253, 0.7551, 0.8667], ["O", 0.2577, 0.1278, 0.3539], ["O", 0.8702, 0.1429, 0.8738], ["Ta", 0.5309, 0.2126, 0.1968], ["O", 0.6474, 0.8871, 0.1543], ["O", 0.3943, 0.3875, 0.4839], ["Ta", 0.0253, 0.0375, 0.2629], ["Ta", 0.0219, 0.6531, 0.5516], ["O", 0.6964, 0.082, 0.7753], ["O", 0.7133, 0.4929, 0.2378], ["O", 0.1567, 0.7596, 0.5283], ["O", 0.4573, 0.5238, 0.7756], ["O", 0.832, 0.9717, 0.9828], ["O", 0.652, 0.2992, 0.2276], ["O", 0.705, 0.0039, 0.5967], ["O", 0.1837, 0.3415, 0.8498], ["O", 0.7512, 0.7489, 0.0633], ["O", 0.4292, 0.2556, 0.2952], ["O", 0.5387, 0.0244, 0.6877], ["O", 0.1433, 0.7253, 0.1486], ["O", 0.6789, 0.2966, 0.7081], ["B", 0.8652, 0.0272, 0.8865], ["B", 0.9268, 0.4968, 0.205], ["O", 0.0142, 0.684, 0.3949], ["O", 0.731, 0.9494, 0.4137], ["O", 0.0796, 0.9931, 0.6886], ["O", 0.8859, 0.5776, 0.5421], ["B", 0.7916, 0.5186, 0.5296], ["O", 0.1543, 0.354, 0.1789], ["B", 0.1749, 0.2313, 0.8938], ["B", 0.2357, 0.7645, 0.8619], ["Ta", 0.0215, 0.8602, 0.771], ["B", 0.4905, 0.8996, 0.4094], ["O", 0.2832, 0.4266, 0.675], ["O", 0.0722, 0.1699, 0.3396], ["O", 0.1489, 0.2173, 0.002], ["O", 0.1106, 0.9695, 0.1503], ["B", 0.6672, 0.959, 0.5035], ["O", 0.9802, 0.7665, 0.6481], ["O", 0.5597, 0.9286, 0.4943], ["Ta", 0.0418, 0.2897, 0.0902], ["B", 0.1762, 0.2008, 0.3489], ["O", 0.9843, 0.1495, 0.1491]]}, "run_times": ["r²SCAN and HSE06 on the channel in our DFT code, 2 runs (3 to 12 atoms): 10 to 58 s each on 16 vCPUs (AMD EPYC).", "melt, quench and vibrations of the glass with PET-MAD, 6 runs (116 atoms): 1,143 to 2,749 s each on 4 vCPUs (AMD EPYC, Intel Xeon).", "r²SCAN relaxation of the glass in our DFT code, 6 runs (116 atoms): 215 to 746 s each on 16 vCPUs (AMD EPYC, Intel Xeon).", "levels of the glass in our DFT code, once with HSE06 and twice with dielectric-dependent PBE0, 6 runs (116 atoms): 225 to 488 s each on 16 vCPUs (AMD EPYC, Intel Xeon).", "melt and quench of the film with PET-MAD, 16 runs (145 atoms): 2,550 to 3,404 s each on 4 vCPUs (AMD EPYC).", "relaxation of the sheet on the film with PET-MAD and D3, 16 runs (181 atoms): 403 to 692 s each on 4 vCPUs (AMD EPYC).", "r²SCAN+rVV10 relaxation of the stack in our DFT code, 16 runs (181 atoms): 81 to 337 s each on 16 vCPUs (AMD EPYC, Intel Xeon)."]}